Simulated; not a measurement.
{"series": "Ions by the loss of vinyl from MH(vinyl), in the gas", "what_changes": "the central atom, M", "about": "These values are gathered from the members' own records, and the series may have further members that aren't given here. A pair of members is compared in the methods that have both. The methods disagree on it if two put it in opposite orders, each by more than any stated margin, and it's otherwise too close to tell if one is within that margin. Signs are counted likewise. A percentage is null where the mean size is within the margin. Agreement between methods doesn't show that they're right.", "quantities": [{"quantity": "the threshold at 0 K of dissociative attachment, with the electron on what is lost, in eV", "methods_and_checks": ["A threshold is the least energy that an electron has to bring for the parts at rest, with no barrier or resonance calculated, and a negative one means that the step gives out energy. Single points in PySCF, in a triple-zeta basis with diffuse functions (quadruple zeta for CCSD(T)), on ωB97X-D3(BJ) structures, with a shared spin–orbit shift and, unless the value is vertical, zero-point energy. A member may never have been made. Each ion has the lowest form that any start reached. Other isomers weren't searched for, and may lie lower. Thresholds of attachment aren't checked against measurements."], "members": [{"member": "e⁻ + MgH(vinyl) → MgH + C2H3⁻", "ωB97M-V": 2.44, "PBE0-D3(BJ)": 2.36, "r²SCAN-D4": 2.3, "B2GP-PLYP-D3(BJ)": 2.45, "CCSD(T)": 2.43}, {"member": "e⁻ + ZnH(vinyl) → ZnH + C2H3⁻", "ωB97M-V": 2.76, "PBE0-D3(BJ)": 2.79, "r²SCAN-D4": 2.75, "B2GP-PLYP-D3(BJ)": 2.85, "CCSD(T)": 2.93}, {"member": "e⁻ + AlH(vinyl) → AlH + C2H3⁻", "ωB97M-V": 1.49, "PBE0-D3(BJ)": 1.89, "r²SCAN-D4": 1.99, "B2GP-PLYP-D3(BJ)": 1.78, "CCSD(T)": 1.63}, {"member": "e⁻ + SiH(vinyl) → SiH + C2H3⁻", "ωB97M-V": 2.96, "PBE0-D3(BJ)": 3.0, "r²SCAN-D4": 2.92, "B2GP-PLYP-D3(BJ)": 2.99, "CCSD(T)": 2.93}, {"member": "e⁻ + GeH(vinyl) → GeH + C2H3⁻", "ωB97M-V": 2.44, "PBE0-D3(BJ)": 2.58, "r²SCAN-D4": 2.51, "B2GP-PLYP-D3(BJ)": 2.59, "CCSD(T)": 2.49}, {"member": "e⁻ + SnH(vinyl) → SnH + C2H3⁻", "ωB97M-V": 2.02, "PBE0-D3(BJ)": 2.14, "r²SCAN-D4": 2.06, "B2GP-PLYP-D3(BJ)": 2.17, "CCSD(T)": 2.07}, {"member": "e⁻ + AsH(vinyl) → AsH + C2H3⁻", "ωB97M-V": 2.32, "PBE0-D3(BJ)": 2.51, "r²SCAN-D4": 2.47, "B2GP-PLYP-D3(BJ)": 2.38, "CCSD(T)": 2.27}, {"member": "e⁻ + SeH(vinyl) → SeH + C2H3⁻", "ωB97M-V": 2.36, "PBE0-D3(BJ)": 2.58, "r²SCAN-D4": 2.51, "B2GP-PLYP-D3(BJ)": 2.47, "CCSD(T)": 2.4}, {"member": "e⁻ + TeH(vinyl) → TeH + C2H3⁻", "ωB97M-V": 1.85, "PBE0-D3(BJ)": 2.05, "r²SCAN-D4": 1.95, "B2GP-PLYP-D3(BJ)": 1.97, "CCSD(T)": 1.89}], "agreement": {"margin": 0.05, "all methods": {"on_each_member's_sign": {"agree": 9, "disagree": 0}, "on_each_pair's_order": {"agree": 28, "disagree": 2, "too_close_to_tell": 6}}, "PBE0-D3(BJ) against ωB97M-V": {"on_each_member's_sign": {"agree": 9, "disagree": 0}, "on_each_pair's_order": {"agree": 31, "disagree": 2, "too_close_to_tell": 3}, "mean_difference": 0.14, "mean_absolute_difference_as_percent_of_the_mean_size": 6.9, "mean_absolute_difference_in_changes_between_members_as_percent_of_their_mean_size": 30.1}, "r²SCAN-D4 against ωB97M-V": {"on_each_member's_sign": {"agree": 9, "disagree": 0}, "on_each_pair's_order": {"agree": 29, "disagree": 2, "too_close_to_tell": 5}, "mean_difference": 0.0911, "mean_absolute_difference_as_percent_of_the_mean_size": 5.8, "mean_absolute_difference_in_changes_between_members_as_percent_of_their_mean_size": 36.7}, "B2GP-PLYP-D3(BJ) against ωB97M-V": {"on_each_member's_sign": {"agree": 9, "disagree": 0}, "on_each_pair's_order": {"agree": 33, "disagree": 0, "too_close_to_tell": 3}, "mean_difference": 0.112, "mean_absolute_difference_as_percent_of_the_mean_size": 4.9, "mean_absolute_difference_in_changes_between_members_as_percent_of_their_mean_size": 17.7}, "CCSD(T) against ωB97M-V": {"on_each_member's_sign": {"agree": 9, "disagree": 0}, "on_each_pair's_order": {"agree": 32, "disagree": 0, "too_close_to_tell": 4}, "mean_difference": 0.0444, "mean_absolute_difference_as_percent_of_the_mean_size": 2.8, "mean_absolute_difference_in_changes_between_members_as_percent_of_their_mean_size": 15.9}}}, {"quantity": "the threshold at 0 K of dissociative ionisation, in eV", "methods_and_checks": ["A threshold is the least energy that an electron has to bring for the parts at rest, with no barrier or resonance calculated, and a negative one means that the step gives out energy. Single points in PySCF, in a triple-zeta basis with diffuse functions (quadruple zeta for CCSD(T)), on ωB97X-D3(BJ) structures, with a shared spin–orbit shift and, unless the value is vertical, zero-point energy. A member may never have been made. Each ion has the lowest form that any start reached. Other isomers weren't searched for, and may lie lower. The check that follows covers only the members that are marked as within it. On 16 measured thresholds of dissociative ionisation (of halomethanes, three hydrides and three carbonyls), ωB97M-V is off by a mean of 0.25 eV (2.1%), which passes the limit of 3% that was set beforehand, as do its trends."], "members": [{"member": "e⁻ + MgH(vinyl) → MgH⁺ + C2H3 + 2 e⁻", "ωB97M-V": 9.99, "PBE0-D3(BJ)": 9.95, "r²SCAN-D4": 9.85, "B2GP-PLYP-D3(BJ)": 10.02, "CCSD(T)": 10.02}, {"member": "e⁻ + ZnH(vinyl) → ZnH⁺ + C2H3 + 2 e⁻", "ωB97M-V": 11.28, "PBE0-D3(BJ)": 11.24, "r²SCAN-D4": 11.32, "B2GP-PLYP-D3(BJ)": 11.32, "CCSD(T)": 11.4}, {"member": "e⁻ + AlH(vinyl) → AlH⁺ + C2H3 + 2 e⁻", "ωB97M-V": 10.4, "PBE0-D3(BJ)": 10.54, "r²SCAN-D4": 10.46, "B2GP-PLYP-D3(BJ)": 10.49, "CCSD(T)": 10.58}, {"member": "e⁻ + SiH(vinyl) → SiH⁺ + C2H3 + 2 e⁻", "ωB97M-V": 11.39, "PBE0-D3(BJ)": 11.6, "r²SCAN-D4": 11.58, "B2GP-PLYP-D3(BJ)": 11.46, "CCSD(T)": 11.51}, {"member": "e⁻ + GeH(vinyl) → GeH⁺ + C2H3 + 2 e⁻", "ωB97M-V": 10.83, "PBE0-D3(BJ)": 10.94, "r²SCAN-D4": 10.97, "B2GP-PLYP-D3(BJ)": 10.93, "CCSD(T)": 10.93}, {"member": "e⁻ + SnH(vinyl) → SnH⁺ + C2H3 + 2 e⁻", "ωB97M-V": 9.99, "PBE0-D3(BJ)": 10.02, "r²SCAN-D4": 9.99, "B2GP-PLYP-D3(BJ)": 10.03, "CCSD(T)": 10.04}, {"member": "e⁻ + AsH(vinyl) → AsH⁺ + C2H3 + 2 e⁻", "ωB97M-V": 12.45, "PBE0-D3(BJ)": 12.66, "r²SCAN-D4": 12.72, "B2GP-PLYP-D3(BJ)": 12.47, "CCSD(T)": 12.49}, {"member": "e⁻ + SeH(vinyl) → SeH⁺ + C2H3 + 2 e⁻", "ωB97M-V": 12.83, "PBE0-D3(BJ)": 12.88, "r²SCAN-D4": 12.79, "B2GP-PLYP-D3(BJ)": 12.79, "CCSD(T)": 12.82}, {"member": "e⁻ + TeH(vinyl) → TeH⁺ + C2H3 + 2 e⁻", "ωB97M-V": 11.61, "PBE0-D3(BJ)": 11.63, "r²SCAN-D4": 11.47, "B2GP-PLYP-D3(BJ)": 11.56, "CCSD(T)": 11.56}], "agreement": {"margin": 0.05, "all methods": {"on_each_member's_sign": {"agree": 9, "disagree": 0}, "on_each_pair's_order": {"agree": 34, "disagree": 1, "too_close_to_tell": 1}}, "PBE0-D3(BJ) against ωB97M-V": {"on_each_member's_sign": {"agree": 9, "disagree": 0}, "on_each_pair's_order": {"agree": 34, "disagree": 0, "too_close_to_tell": 2}, "mean_difference": 0.0767, "mean_absolute_difference_as_percent_of_the_mean_size": 0.8, "mean_absolute_difference_in_changes_between_members_as_percent_of_their_mean_size": 9.5}, "r²SCAN-D4 against ωB97M-V": {"on_each_member's_sign": {"agree": 9, "disagree": 0}, "on_each_pair's_order": {"agree": 34, "disagree": 1, "too_close_to_tell": 1}, "mean_difference": 0.0422, "mean_absolute_difference_as_percent_of_the_mean_size": 1.0, "mean_absolute_difference_in_changes_between_members_as_percent_of_their_mean_size": 14.0}, "B2GP-PLYP-D3(BJ) against ωB97M-V": {"on_each_member's_sign": {"agree": 9, "disagree": 0}, "on_each_pair's_order": {"agree": 35, "disagree": 0, "too_close_to_tell": 1}, "mean_difference": 0.0333, "mean_absolute_difference_as_percent_of_the_mean_size": 0.5, "mean_absolute_difference_in_changes_between_members_as_percent_of_their_mean_size": 5.1}, "CCSD(T) against ωB97M-V": {"on_each_member's_sign": {"agree": 9, "disagree": 0}, "on_each_pair's_order": {"agree": 34, "disagree": 0, "too_close_to_tell": 2}, "mean_difference": 0.0644, "mean_absolute_difference_as_percent_of_the_mean_size": 0.7, "mean_absolute_difference_in_changes_between_members_as_percent_of_their_mean_size": 7.1}}}, {"quantity": "the threshold at 0 K of dissociative attachment, with the electron on what remains, in eV", "methods_and_checks": ["A threshold is the least energy that an electron has to bring for the parts at rest, with no barrier or resonance calculated, and a negative one means that the step gives out energy. Single points in PySCF, in a triple-zeta basis with diffuse functions (quadruple zeta for CCSD(T)), on ωB97X-D3(BJ) structures, with a shared spin–orbit shift and, unless the value is vertical, zero-point energy. A member may never have been made. Each ion has the lowest form that any start reached. Other isomers weren't searched for, and may lie lower. Thresholds of attachment aren't checked against measurements."], "members": [{"member": "e⁻ + MgH(vinyl) → MgH⁻ + C2H3", "ωB97M-V": 2.3, "PBE0-D3(BJ)": 2.1, "r²SCAN-D4": 2.05, "B2GP-PLYP-D3(BJ)": 2.35, "CCSD(T)": 2.23}, {"member": "e⁻ + ZnH(vinyl) → ZnH⁻ + C2H3", "ωB97M-V": 2.64, "PBE0-D3(BJ)": 2.55, "r²SCAN-D4": 2.47, "B2GP-PLYP-D3(BJ)": 2.73, "CCSD(T)": 2.74}, {"member": "e⁻ + AlH(vinyl) → AlH⁻ + C2H3", "ωB97M-V": 2.14, "PBE0-D3(BJ)": 2.09, "r²SCAN-D4": 2.03, "B2GP-PLYP-D3(BJ)": 2.27, "CCSD(T)": 2.09}, {"member": "e⁻ + SiH(vinyl) → SiH⁻ + C2H3", "ωB97M-V": 2.54, "PBE0-D3(BJ)": 2.17, "r²SCAN-D4": 1.92, "B2GP-PLYP-D3(BJ)": 2.45, "CCSD(T)": 2.35}, {"member": "e⁻ + GeH(vinyl) → GeH⁻ + C2H3", "ωB97M-V": 2.08, "PBE0-D3(BJ)": 1.88, "r²SCAN-D4": 1.63, "B2GP-PLYP-D3(BJ)": 2.12, "CCSD(T)": 2.0}, {"member": "e⁻ + SnH(vinyl) → SnH⁻ + C2H3", "ωB97M-V": 1.64, "PBE0-D3(BJ)": 1.45, "r²SCAN-D4": 1.21, "B2GP-PLYP-D3(BJ)": 1.69, "CCSD(T)": 1.56}, {"member": "e⁻ + AsH(vinyl) → AsH⁻ + C2H3", "ωB97M-V": 1.97, "PBE0-D3(BJ)": 2.0, "r²SCAN-D4": 1.88, "B2GP-PLYP-D3(BJ)": 2.01, "CCSD(T)": 1.91}, {"member": "e⁻ + SeH(vinyl) → SeH⁻ + C2H3", "ωB97M-V": 0.98, "PBE0-D3(BJ)": 1.01, "r²SCAN-D4": 0.85, "B2GP-PLYP-D3(BJ)": 1.01, "CCSD(T)": 0.95}, {"member": "e⁻ + TeH(vinyl) → TeH⁻ + C2H3", "ωB97M-V": 0.58, "PBE0-D3(BJ)": 0.59, "r²SCAN-D4": 0.42, "B2GP-PLYP-D3(BJ)": 0.64, "CCSD(T)": 0.56}], "agreement": {"margin": 0.05, "all methods": {"on_each_member's_sign": {"agree": 9, "disagree": 0}, "on_each_pair's_order": {"agree": 31, "disagree": 3, "too_close_to_tell": 2}}, "PBE0-D3(BJ) against ωB97M-V": {"on_each_member's_sign": {"agree": 9, "disagree": 0}, "on_each_pair's_order": {"agree": 34, "disagree": 1, "too_close_to_tell": 1}, "mean_difference": -0.114, "mean_absolute_difference_as_percent_of_the_mean_size": 6.9, "mean_absolute_difference_in_changes_between_members_as_percent_of_their_mean_size": 19.8}, "r²SCAN-D4 against ωB97M-V": {"on_each_member's_sign": {"agree": 9, "disagree": 0}, "on_each_pair's_order": {"agree": 31, "disagree": 3, "too_close_to_tell": 2}, "mean_difference": -0.268, "mean_absolute_difference_as_percent_of_the_mean_size": 14.3, "mean_absolute_difference_in_changes_between_members_as_percent_of_their_mean_size": 26.6}, "B2GP-PLYP-D3(BJ) against ωB97M-V": {"on_each_member's_sign": {"agree": 9, "disagree": 0}, "on_each_pair's_order": {"agree": 36, "disagree": 0}, "mean_difference": 0.0444, "mean_absolute_difference_as_percent_of_the_mean_size": 3.4, "mean_absolute_difference_in_changes_between_members_as_percent_of_their_mean_size": 7.7}, "CCSD(T) against ωB97M-V": {"on_each_member's_sign": {"agree": 9, "disagree": 0}, "on_each_pair's_order": {"agree": 36, "disagree": 0}, "mean_difference": -0.0533, "mean_absolute_difference_as_percent_of_the_mean_size": 4.0, "mean_absolute_difference_in_changes_between_members_as_percent_of_their_mean_size": 10.1}}}]}